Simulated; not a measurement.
{"formula": "BaMn2O(PO4)2", "space_group": "C2", "property": "surface energy and band edges", "of": {"face": "(2 0 -1)", "terminations": ["O, with Mn at 0.14 Å beneath it as cut", "O, with O at 0.56 Å and Mn at 0.70 Å beneath it as cut"]}, "method": {"name": "r²SCAN+U (U = 1.7 eV on Mn) on a slab", "program": "dft"}, "notes": ["The cut breaks 6.6 Mn–O (1.81 to 1.98 Å) and 4.4 Ba–O (2.74 Å) bonds per nm², for the two new faces together.", "The slab's two sides differ, so its energy and stress are their means, and any pair of numbers is in the order of the terminations.", "The slab is bare and stoichiometric. A learned potential (PET-OMat) chose its cut and starting positions, from which r²SCAN+U relaxed it, with its middle held.", "The remaining notes are on the crystal's structure and ground state.", "In our tests on oxides, the gap in r²SCAN with a U missed measured ones by 0.5 eV on average, and was about as often too wide as too narrow.", "r²SCAN+U can choose the wrong magnetic order, or give one to a crystal that really has none."], "caution": "Some of these results are doubtful; see the notes after them.", "values": {"mean_surface_energy_J_per_m2": null, "ionisation_energy_eV": null, "electron_affinity_eV": null}, "structure": {"cell": {"a": 8.942, "b": 4.941, "c": 8.478, "beta": 94.84}, "sites": [["Ba", "2a", 0, 0, 0], ["Mn", "4c", 0.1456, 0.4986, 0.6187], ["P", "4c", 0.1659, 0.4821, 0.2549], ["O", "2b", 0, 0.6779, 0.5], ["O", "4c", 0.0061, 0.4435, 0.7853], ["O", "4c", 0.2126, 0.3465, 0.4185], ["O", "4c", 0.2009, 0.787, 0.2568], ["O", "4c", 0.2527, 0.8309, 0.8671]], "relaxed_in": "r²SCAN+U (U = 1.7 eV on Mn)", "starting_structure": "a calculated one from the Materials Project", "slab": {"atoms": 42, "thickness_A": 12.3, "surface_cell": {"a": 4.94, "b": 9.57, "gamma": 75.0}}}, "ground_state": {"method": "r²SCAN+U", "program": "dft", "energy_above_hull_meV_per_atom": 30, "magnetic_order": "ferromagnetic", "kind_of_order_is_decided_in_this_method": false}, "notes_on_the_results": {"notes": ["More than 3.5 Å below the face, neighbouring atoms move 0.8 Å against each other as the slab relaxes, so it may no longer be a piece of this crystal. So its figures are unreliable, and none is given as a value.", "In the slab, the orbitals that have a U started from the crystal's own filling. The free atoms were slightly shaken. Some or all of the outer Mn ions ended in another filling than the crystal's. The outer ions' other fillings weren't searched, and one may lie lower.", "The remaining notes are on the crystal's structure and ground state.", "The magnetic order is undecided, since the lowest states are too close to rank with confidence."], "on_the_method": {"known_error": "None applies, since it gives no value."}}, "run_times": {"this_property": ["The learned potential PET-OMat, first guess at the structure, which DFT may not use (14 atoms): 12 s on 4 vCPUs (AMD EPYC).", "The learned potential PET-OMat, screening and relaxations of candidate slabs, 4 runs (at most 96 atoms): from 98 s (1 face) to 8.7 min (14 faces) on 16 vCPUs, summing to 18 min.", "r²SCAN+U relaxation in a fixed cell, 7 runs (spin-polarised): from 23 s (14 atoms, 80 k-points, 6 steps) to 3.8 min (84 atoms, 4 k-points, cell with vacuum, 8 steps) on 16 vCPUs (AMD EPYC), summing to 12 min.", "r²SCAN+U single point, 4 runs (14 atoms, spin-polarised): from 35 s (80 k-points) to 46 s (72 k-points) on 4 vCPUs (AMD EPYC), summing to 2.7 min.", "r²SCAN+U single point, 16 runs (spin-polarised): from 25 s (14 atoms, 162 k-points) to 23 min (84 atoms, 55 k-points, cell with vacuum) on 16 vCPUs (AMD EPYC), summing to 64 min.", "r²SCAN+U single point with band energies (84 atoms, 18 k-points, bands at 22 k-points, spin-polarised, cell with vacuum): 5.1 min on 16 vCPUs (AMD EPYC).", "r²SCAN+U single point with band energies (14 atoms, 50 k-points, bands at 1 k-point, spin-polarised): 18 s on 4 vCPUs (AMD EPYC).", "HSE06 single point with band energies (14 atoms, 50 k-points, bands at 4 k-points, spin-polarised): 40 s on 16 vCPUs (AMD EPYC).", "HSE06 single point, unfinished (56 atoms, 8 k-points, spin-polarised, cell with vacuum): 13 h on 16 vCPUs (AMD EPYC).", "Together these used 227 vCPU-hours.", "These runs were for 6 cuts of its faces together."]}}